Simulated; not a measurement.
{"formula": "LiLaMg11", "space_group": "C2/m", "property": "optical response and colour of a metal", "method": {"name": "r²SCAN", "program": "dft", "known_error": "In our tests on 21 metals, its reflectance near 633 nm missed the measured one by 4 percentage points in the median, but by 19 to 28 in copper, TiN and AuAl₂, and in an earlier test by 38 in VN."}, "notes": ["The spectrum is that of independent particles, without local fields or spin–orbit coupling. The free electrons' damping isn't calculated, but taken as 0.1 eV. The transitions between bands are smeared by 0.1 eV, and their lifetimes, which would smooth peaks and dips, are left out.", "A reflectance is a flat surface's at normal incidence, and the colour is that of its mirror reflection in daylight. They and ε are means over polarisations. The film is free-standing and has that mean ε, and the sunlight is AM1.5G. The sphere is far smaller than the wavelength, and a value for a range is a mean over photon energy. The dip is the lowest clear local minimum from 390 to 750 nm, and its place is only rough.", "r²SCAN misplaces the f levels of La, so the transitions from or to them are unreliable.", "The lowest plasmon is taken as the first energy at which ε₁ rises through zero with an ε₂ under 2, or under 5 if that zero is sharp. The strongest peak of energy loss can lie far higher. Over 8 eV ε₁ often grazes zero, so the plasmon can be many eV wide, and another zero could have counted. Its energy hasn't been tested against measurement."], "structure": {"cell": {"a": 5.787, "b": 14.614, "c": 7.838, "beta": 110.96}, "sites": [["Li", "2a", 0, 0, 0], ["La", "2d", 0, 0.5, 0.5], ["Mg", "2b", 0, 0.5, 0], ["Mg", "4f", 0.25, 0.25, 0.5], ["Mg", "8j", 0.1026, 0.1062, 0.7181], ["Mg", "8j", 0.1765, 0.3244, 0.8544]], "relaxed_in": "r²SCAN", "starting_structure": "a calculated one from the Alexandria database"}, "values": {"unscreened_plasma_energy_of_free_electrons_eV": 3.8, "least_unscreened_plasma_energy_over_polarisations_eV": 3.03, "polarisation_of_plasmon_and_onset": "in the direction in which the crystal conducts best", "lowest_plasmon_eV": 10.61, "interband_onset_eV": null, "reflectance_percent": {"450 nm": 73, "550 nm": 72, "633 nm": 78, "650 nm": 78}, "permittivity_at_633_nm": {"ε1": -21, "ε2": 17}, "dip_in_reflectance": {"wavelength_nm": 520, "reflectance_percent": 70}, "interband_ε2": {"0.5 eV": 101, "0.75 eV": 68, "1 eV": 50, "1.25 eV": 48, "1.5 eV": 38, "2 eV": 16, "3 eV": 7.8, "5 eV": 1.3}, "plasmonic_quality_−ε1/ε2_at_633_nm": 1.2, "colour_CIELAB": {"L*": 89, "a*": 4, "b*": 0, "C*": 4}, "sunlight_absorbed_by_an_opaque_piece_percent": 24, "daylight_through_a_10_nm_film_percent": 24, "width_of_hyperbolic_range_eV": 0.0, "absorption_of_a_small_sphere_in_water_um2_per_um3": {"400 to 700 nm": 12, "700 to 1350 nm": 2.9}, "mean_interband_ε2_from_800_to_2500_nm": 58}, "ground_state": {"method": "r²SCAN", "program": "dft", "energy_above_hull_meV_per_atom": 9, "magnetic_order": "none"}, "notes_on_the_results": {"notes": ["The free electrons' plasma energy is 3.80 eV (4.8 along a, 3.3 perpendicular to the ab plane and 3.0 along b). The plasmon is given for light polarised in the direction in which the crystal conducts best. With the transitions between bands, the lowest plasmon lies at 10.61 eV, where that polarisation's ε₁ rises through zero and ε₂, with the free electrons' part, is 0.10.", "For light polarised in the direction in which the crystal conducts best, the ε₂ of the transitions between bands is already over 1 at 0.3 eV, the lowest energy that is looked at, so no onset is given. A clear window, in which it stays under 1 just above the plasmon, is looked for only where the plasmon lies under 5 eV.", "At 633 nm, depending on the polarisation, the reflectance runs from 76 to 79%, a contrast of 2 points by the unrounded values.", "The absorption of a small sphere of it in water has no strong, clear peak between 0.5 and 5 eV, but rises to 342 μm² per μm³ by 5 eV. The sphere's plasmon needs ε₁ near −3.5 and a small ε₂."]}, "run_times": {"this_property": ["r²SCAN single point with independent-particle optics (13 atoms, 240 k-points, 163 bands, k·p interpolation between the k-points): 90 s on 16 vCPUs (Intel Xeon)."]}}